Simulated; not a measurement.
{"material": "amorphous Tb₀.₆P₀.₄O₁.₉ on Ge₇Sn", "family": "amorphous insulators on silicon, germanium and other cubic channels", "design": {"channel": "Ge7Sn", "host": "Tb", "guest": "P", "share": 0.4, "nitrogen": 0}, "what": "one periodic stack of amorphous Tb₀.₆P₀.₄O₁.₉ and Ge₇Sn(001), with two interfaces", "formula": "Sn12Tb28Ge76O103P18", "method": "A stack is periodic, with two abrupt interfaces on Ge₇Sn(001), and has no native oxide, interlayer, hydrogen or fixed charge. The insulator has just enough extra anions to take the electrons of the faces' cut bonds. The channel is an unstrained, ordered cell of eight atoms, and not a random alloy. The insulator was melted and quenched between the faces by the learned potential PET-MAD, with every mass set to 25 u, under restraints that keep the channel whole, its back bonds free of anions, the anions apart and the film unpolarised. Then r²SCAN relaxed it for up to about eight steps at one k-point, with the channel's inner planes held, and lined up the two sides by the potentials at their atoms. The insulator's edges are medians over 6 cells of the glass alone, which PET-MAD quenched and r²SCAN relaxed. They are from PBE0 with 1/ε∞ of exact exchange, in one snapshot of PET-MAD's zero-point and 300 K vibrations. The channel's edges are HSE06's at r²SCAN's lattice, with the valence edge raised as spin–orbit coupling raises r²SCAN's. The code is our DFT code, but for the channel's lattice and spin–orbit shift and the glass's ε∞, which are VASP's.", "check_against_measurements": {"summary": "This method failed its check, against internal photoemission from one group on 12 channels and photoemission from seven groups on silicon. Between channels, a change in the insulator's conduction edge over the channel's valence edge was 0.68 eV off (root mean square), where 0.5 was allowed and predicting no change gives 0.70. A change of insulator was 0.69 eV off for electrons, against 0.64, and 0.87 for holes, against 0.92. Without silica, both were about twice as far off as predicting no change. Against internal photoemission, the conduction edges of insulators other than silica lay 0.5 eV too low on silicon, on average, and 0.5 eV too high on germanium. Barriers for holes were 0.7 eV too high on average, and Al₂O₃'s and HfO₂'s on silicon 0.9 to 2.3 eV too high. Nine of the alloy channels weren't compared, SiGe among them. The channel's gap, which the barrier for electrons subtracts, is unchecked, as are the density, the permittivity and the bonds.", "properties": {}}, "known_limit": "Where our DFT code holds a lanthanide's 4f shell in the core, it uses pslibrary's PAW files with an added f projector. That projector was set by agreement with VASP, so a repeat in VASP isn't wholly independent.", "caveats": ["The potential feels no long-range field, and it sets where the ions near the interface end up, and so the interface's dipole. Melting eight pairs again in r²SCAN moved their mean barriers by up to 0.7 eV, and the standard errors leave that out.", "A stack has a gap if r²SCAN gives it over 0.3 eV at its one k-point. The others are averaged in, and the mean is unsound if they are the majority.", "The learned potential treated Tb as Y. DFT has Tb with its 4f shell in the core, so the edges leave out any 4f levels.", "By our own rule, a cell is partly crystallised if its cations' strongest Bragg peak is over half a perfect crystal's. Glassy ones have 0.15 to 0.4 of it, and some lie between.", "The hybrid's gaps of these glasses can miss those of real films by about 2 eV either way. Silica's is 9.9 eV against a measured 8.9 (Afanas'ev and Stesmans, 2000)."], "caution": "Some of these results are doubtful; see the notes after them.", "this_stack": {"electron_barrier_ev": 4.272, "hole_barrier_ev": 2.99, "r2scan_gap_at_one_k_point_ev": 0.283}, "mean_of_all_stacks": {"electron_barrier_ev": 3.927, "hole_barrier_ev": 3.334, "percent_with_a_gap": 70.0}, "partly_crystallised": false, "strongest_bragg_peak_of_the_cations": 0.197, "mean_atom_of_the_channel_faces": {"bonds_to_insulator_anions": 1.938, "bonds_to_insulator_cations": 0.0, "bonds_along_the_face": 0.125, "share_with_under_four_bonds": 0.0}, "largest_force_left_ev_angstrom": 0.08, "quench_ps": 13.8, "structure_from_learned_potential": {"lattice_angstrom": [[11.592, 0.0, 0.0], [0.0, 11.592, 0.0], [0.0, 0.0, 32.841]], "sites_fractional": [["Ge", 0.0316, 0.0104, 0.4389], ["Ge", 0.2355, 0.2142, 0.4416], ["Ge", 0.9524, 0.4372, 0.4486], ["Ge", 0.2056, 0.756, 0.4494], ["Ge", 0.5459, 0.0375, 0.4495], ["Ge", 0.7367, 0.2509, 0.434], ["Ge", 0.5417, 0.5545, 0.4363], ["Ge", 0.7005, 0.6997, 0.4499], ["Ge", 0.1197, 0.3659, 0.4027], ["Sn", 0.3906, 0.1146, 0.3966], ["Ge", 0.1285, 0.8767, 0.3932], ["Sn", 0.3619, 0.6456, 0.4024], ["Ge", 0.6192, 0.3879, 0.3957], ["Sn", 0.8788, 0.1195, 0.3955], ["Ge", 0.6307, 0.8734, 0.4057], ["Sn", 0.8777, 0.6226, 0.4062], ["Ge", 0.0064, 0.2544, 0.3524], ["Ge", 0.2514, 0.9959, 0.3511], ["Ge", 0.0008, 0.7502, 0.3544], ["Ge", 0.2441, 0.497, 0.3572], ["Ge", 0.5037, 0.2587, 0.3522], ["Ge", 0.7442, 0.988, 0.3543], ["Ge", 0.5032, 0.761, 0.3554], ["Ge", 0.7528, 0.5025, 0.3534], ["Ge", 0.125, 0.125, 0.3103], ["Ge", 0.375, 0.375, 0.3103], ["Ge", 0.125, 0.625, 0.3103], ["Ge", 0.375, 0.875, 0.3103], ["Ge", 0.625, 0.125, 0.3103], ["Ge", 0.875, 0.375, 0.3103], ["Ge", 0.625, 0.625, 0.3103], ["Ge", 0.875, 0.875, 0.3103], ["Ge", 0.0041, 0.9959, 0.2677], ["Ge", 0.2459, 0.2541, 0.2677], ["Ge", 0.0041, 0.4959, 0.2677], ["Ge", 0.2459, 0.7541, 0.2677], ["Ge", 0.5041, 0.9959, 0.2677], ["Ge", 0.7459, 0.2541, 0.2677], ["Ge", 0.5041, 0.4959, 0.2677], ["Ge", 0.7459, 0.7541, 0.2677], ["Ge", 0.125, 0.375, 0.2221], ["Sn", 0.375, 0.125, 0.2221], ["Ge", 0.125, 0.875, 0.2221], ["Sn", 0.375, 0.625, 0.2221], ["Ge", 0.625, 0.375, 0.2221], ["Sn", 0.875, 0.125, 0.2221], ["Ge", 0.625, 0.875, 0.2221], ["Sn", 0.875, 0.625, 0.2221], ["Ge", 0.0041, 0.2541, 0.1765], ["Ge", 0.2459, 0.9959, 0.1765], ["Ge", 0.0041, 0.7541, 0.1765], ["Ge", 0.2459, 0.4959, 0.1765], ["Ge", 0.5041, 0.2541, 0.1765], ["Ge", 0.7459, 0.9959, 0.1765], ["Ge", 0.5041, 0.7541, 0.1765], ["Ge", 0.7459, 0.4959, 0.1765], ["Ge", 0.125, 0.125, 0.1338], ["Ge", 0.375, 0.375, 0.1338], ["Ge", 0.125, 0.625, 0.1338], ["Ge", 0.375, 0.875, 0.1338], ["Ge", 0.625, 0.125, 0.1338], ["Ge", 0.875, 0.375, 0.1338], ["Ge", 0.625, 0.625, 0.1338], ["Ge", 0.875, 0.875, 0.1338], ["Ge", 0.0074, 0.9944, 0.0894], ["Ge", 0.2524, 0.2483, 0.0875], ["Ge", 0.0088, 0.5007, 0.0906], ["Ge", 0.2482, 0.7496, 0.0893], ["Ge", 0.4997, 0.0025, 0.0868], ["Ge", 0.748, 0.2531, 0.0888], ["Ge", 0.5134, 0.4946, 0.0894], ["Ge", 0.7367, 0.7612, 0.0897], ["Ge", 0.1494, 0.3954, 0.0467], ["Sn", 0.3726, 0.123, 0.0323], ["Ge", 0.1232, 0.8677, 0.0428], ["Sn", 0.4005, 0.6387, 0.0441], ["Ge", 0.6396, 0.3804, 0.0405], ["Sn", 0.8875, 0.1329, 0.0428], ["Ge", 0.6293, 0.8919, 0.0406], ["Sn", 0.8769, 0.6359, 0.0464], ["Ge", 0.0167, 0.2914, 0.0026], ["Ge", 0.2506, 0.952, 0.9886], ["Ge", 0.9708, 0.7807, 0.9925], ["Ge", 0.2922, 0.4967, 0.9959], ["Ge", 0.4973, 0.2889, 0.9922], ["Ge", 0.7763, 0.011, 0.9854], ["Ge", 0.4978, 0.7807, 0.9894], ["Ge", 0.8003, 0.4817, 0.9952], ["O", 0.9893, 0.1104, 0.613], ["O", 0.8658, 0.124, 0.8628], ["O", 0.0071, 0.8567, 0.7211], ["P", 0.5202, 0.9487, 0.7012], ["Tb", 0.2849, 0.5551, 0.7155], ["O", 0.6346, 0.3979, 0.8811], ["O", 0.9818, 0.6984, 0.6339], ["O", 0.0803, 0.4035, 0.8063], ["O", 0.2713, 0.6567, 0.6604], ["O", 0.1879, 0.9479, 0.5675], ["Tb", 0.7661, 0.477, 0.8398], ["O", 0.8674, 0.2956, 0.7231], ["Tb", 0.6751, 0.2166, 0.7018], ["O", 0.4449, 0.897, 0.6646], ["Tb", 0.6851, 0.5711, 0.7384], ["O", 0.6172, 0.7107, 0.7757], ["P", 0.1594, 0.2502, 0.9195], ["O", 0.6268, 0.42, 0.7901], ["O", 0.2881, 0.2436, 0.9139], ["O", 0.8764, 0.8919, 0.9673], ["O", 0.5779, 0.8882, 0.8202], ["O", 0.8224, 0.2062, 0.5711], ["O", 0.0924, 0.1494, 0.8986], ["O", 0.0845, 0.9492, 0.6481], ["O", 0.5679, 0.2617, 0.9456], ["Tb", 0.1416, 0.5619, 0.5235], ["O", 0.447, 0.9118, 0.7388], ["O", 0.5078, 0.921, 0.903], ["Tb", 0.045, 0.8831, 0.5349], ["O", 0.3341, 0.2606, 0.4817], ["O", 0.8303, 0.1143, 0.9479], ["O", 0.1492, 0.9337, 0.948], ["O", 0.6326, 0.0896, 0.8862], ["O", 0.4128, 0.0181, 0.6016], ["O", 0.3, 0.1323, 0.5434], ["Tb", 0.1984, 0.7419, 0.9279], ["O", 0.5125, 0.6016, 0.5574], ["P", 0.2417, 0.0866, 0.8131], ["O", 0.7904, 0.6967, 0.7088], ["O", 0.837, 0.3371, 0.4633], ["O", 0.72, 0.6883, 0.5014], ["O", 0.3217, 0.4699, 0.8733], ["O", 0.7764, 0.8413, 0.8022], ["O", 0.4685, 0.526, 0.6847], ["O", 0.9226, 0.3892, 0.9744], ["O", 0.7843, 0.1255, 0.761], ["Tb", 0.9116, 0.7511, 0.7605], ["O", 0.9046, 0.558, 0.5813], ["P", 0.5379, 0.4195, 0.6694], ["O", 0.5313, 0.2488, 0.7575], ["O", 0.6823, 0.2181, 0.6409], ["O", 0.6376, 0.8965, 0.7011], ["Tb", 0.2233, 0.0809, 0.6149], ["P", 0.3421, 0.8223, 0.7478], ["O", 0.1477, 0.6055, 0.8794], ["P", 0.4812, 0.9136, 0.617], ["O", 0.7284, 0.9038, 0.895], ["O", 0.2185, 0.2731, 0.6139], ["O", 0.0914, 0.5928, 0.7232], ["Tb", 0.2654, 0.3844, 0.8083], ["Tb", 0.9897, 0.4532, 0.7545], ["O", 0.241, 0.8621, 0.7212], ["P", 0.0954, 0.8778, 0.8371], ["O", 0.1326, 0.9988, 0.8134], ["Tb", 0.6345, 0.287, 0.5852], ["Tb", 0.7406, 0.249, 0.9042], ["O", 0.6586, 0.7007, 0.8491], ["O", 0.8672, 0.3056, 0.7971], ["O", 0.1109, 0.4389, 0.5782], ["Tb", 0.7425, 0.7995, 0.6537], ["O", 0.2681, 0.5807, 0.8138], ["P", 0.5654, 0.3023, 0.799], ["Tb", 0.915, 0.38, 0.5543], ["O", 0.5187, 0.079, 0.6999], ["O", 0.3447, 0.6868, 0.8782], ["O", 0.8587, 0.7632, 0.5752], ["O", 0.0639, 0.7948, 0.804], ["O", 0.4264, 0.8098, 0.5946], ["P", 0.3518, 0.2445, 0.5293], ["O", 0.475, 0.2664, 0.5416], ["Tb", 0.4575, 0.354, 0.8979], ["P", 0.8805, 0.2179, 0.7614], ["O", 0.9595, 0.0848, 0.6873], ["O", 0.4562, 0.7476, 0.5022], ["O", 0.4912, 0.5301, 0.4876], ["Tb", 0.1138, 0.7502, 0.6789], ["O", 0.2172, 0.838, 0.4941], ["O", 0.3994, 0.4014, 0.9704], ["O", 0.2659, 0.0955, 0.767], ["Tb", 0.1096, 0.0226, 0.7253], ["O", 0.6464, 0.1527, 0.4616], ["O", 0.1201, 0.6367, 0.4619], ["Tb", 0.7075, 0.614, 0.5647], ["O", 0.4715, 0.9999, 0.492], ["P", 0.9335, 0.1342, 0.5681], ["O", 0.3402, 0.0425, 0.8381], ["P", 0.6241, 0.9757, 0.9105], ["Tb", 0.9667, 0.0161, 0.915], ["Tb", 0.3592, 0.2086, 0.7186], ["O", 0.0601, 0.6984, 0.5611], ["O", 0.0127, 0.7101, 0.9466], ["O", 0.6457, 0.2188, 0.8218], ["O", 0.2196, 0.5742, 0.9591], ["O", 0.1975, 0.2044, 0.8267], ["Tb", 0.436, 0.6204, 0.6224], ["O", 0.5551, 0.4367, 0.6235], ["O", 0.8613, 0.6073, 0.8748], ["P", 0.9523, 0.6795, 0.5896], ["O", 0.2851, 0.3758, 0.7422], ["P", 0.2277, 0.3836, 0.5902], ["O", 0.2719, 0.3501, 0.5441], ["O", 0.6095, 0.9215, 0.6152], ["O", 0.8782, 0.3693, 0.8794], ["O", 0.3182, 0.5985, 0.5264], ["P", 0.6571, 0.7825, 0.8118], ["O", 0.3515, 0.8356, 0.9696], ["O", 0.4758, 0.3059, 0.6775], ["O", 0.6369, 0.9943, 0.9575], ["O", 0.1356, 0.1104, 0.4604], ["O", 0.7335, 0.4251, 0.5576], ["O", 0.1249, 0.2396, 0.9659], ["O", 0.001, 0.1642, 0.7663], ["O", 0.3833, 0.7033, 0.7368], ["P", 0.2692, 0.5879, 0.8604], ["O", 0.9833, 0.911, 0.4733], ["O", 0.8457, 0.5574, 0.7755], ["O", 0.1049, 0.3585, 0.9003], ["O", 0.3113, 0.4709, 0.6064], ["O", 0.0, 0.4539, 0.499], ["O", 0.4535, 0.3212, 0.8248], ["P", 0.9667, 0.0145, 0.649], ["O", 0.5844, 0.7272, 0.9511], ["O", 0.6377, 0.6727, 0.6236], ["Tb", 0.7325, 0.0442, 0.8265], ["Tb", 0.9778, 0.5158, 0.9131], ["O", 0.1975, 0.8513, 0.865], ["O", 0.8646, 0.9429, 0.6377], ["Tb", 0.3989, 0.8639, 0.8519], ["O", 0.0215, 0.2153, 0.5492], ["O", 0.9185, 0.0195, 0.5479], ["Tb", 0.7384, 0.7089, 0.9113], ["O", 0.2373, 0.11, 0.6829], ["O", 0.792, 0.5526, 0.9484], ["O", 0.6522, 0.4187, 0.6942], ["Tb", 0.0038, 0.2596, 0.8445], ["P", 0.4447, 0.626, 0.5183], ["O", 0.9902, 0.9082, 0.8624], ["Tb", 0.3524, 0.919, 0.5348], ["O", 0.3228, 0.8391, 0.7923]]}, "structure_after_r2scan": {"lattice_angstrom": [[11.592, 0.0, 0.0], [0.0, 11.592, 0.0], [0.0, 0.0, 32.841]], "sites_fractional": [["Ge", 0.0241, 0.0139, 0.4379], ["Ge", 0.229, 0.2112, 0.4428], ["Ge", 0.9462, 0.4335, 0.4483], ["Ge", 0.1958, 0.754, 0.4498], ["Ge", 0.5413, 0.0369, 0.4524], ["Ge", 0.7319, 0.2504, 0.4373], ["Ge", 0.5373, 0.5514, 0.4383], ["Ge", 0.6938, 0.6938, 0.4547], ["Ge", 0.1156, 0.3642, 0.4025], ["Sn", 0.3882, 0.1167, 0.3978], ["Ge", 0.1246, 0.8779, 0.3933], ["Sn", 0.3573, 0.6419, 0.4039], ["Ge", 0.6179, 0.3883, 0.3967], ["Sn", 0.8714, 0.1231, 0.3951], ["Ge", 0.6284, 0.8717, 0.4074], ["Sn", 0.8727, 0.6252, 0.4081], ["Ge", 0.0042, 0.2529, 0.3522], ["Ge", 0.2513, 0.9955, 0.3518], ["Ge", 0.9986, 0.749, 0.3549], ["Ge", 0.2419, 0.4962, 0.3575], ["Ge", 0.5035, 0.2582, 0.3529], ["Ge", 0.7405, 0.9851, 0.3548], ["Ge", 0.4998, 0.7596, 0.3567], ["Ge", 0.7524, 0.5026, 0.3541], ["Ge", 0.125, 0.125, 0.3103], ["Ge", 0.375, 0.375, 0.3103], ["Ge", 0.125, 0.625, 0.3103], ["Ge", 0.375, 0.875, 0.3103], ["Ge", 0.625, 0.125, 0.3103], ["Ge", 0.875, 0.375, 0.3103], ["Ge", 0.625, 0.625, 0.3103], ["Ge", 0.875, 0.875, 0.3103], ["Ge", 0.0041, 0.9959, 0.2677], ["Ge", 0.2459, 0.2541, 0.2677], ["Ge", 0.0041, 0.4959, 0.2677], ["Ge", 0.2459, 0.7541, 0.2677], ["Ge", 0.5041, 0.9959, 0.2677], ["Ge", 0.7459, 0.2541, 0.2677], ["Ge", 0.5041, 0.4959, 0.2677], ["Ge", 0.7459, 0.7541, 0.2677], ["Ge", 0.125, 0.375, 0.2221], ["Sn", 0.375, 0.125, 0.2221], ["Ge", 0.125, 0.875, 0.2221], ["Sn", 0.375, 0.625, 0.2221], ["Ge", 0.625, 0.375, 0.2221], ["Sn", 0.875, 0.125, 0.2221], ["Ge", 0.625, 0.875, 0.2221], ["Sn", 0.875, 0.625, 0.2221], ["Ge", 0.0041, 0.2541, 0.1765], ["Ge", 0.2459, 0.9959, 0.1765], ["Ge", 0.0041, 0.7541, 0.1765], ["Ge", 0.2459, 0.4959, 0.1765], ["Ge", 0.5041, 0.2541, 0.1765], ["Ge", 0.7459, 0.9959, 0.1765], ["Ge", 0.5041, 0.7541, 0.1765], ["Ge", 0.7459, 0.4959, 0.1765], ["Ge", 0.125, 0.125, 0.1338], ["Ge", 0.375, 0.375, 0.1338], ["Ge", 0.125, 0.625, 0.1338], ["Ge", 0.375, 0.875, 0.1338], ["Ge", 0.625, 0.125, 0.1338], ["Ge", 0.875, 0.375, 0.1338], ["Ge", 0.625, 0.625, 0.1338], ["Ge", 0.875, 0.875, 0.1338], ["Ge", 0.0055, 0.9954, 0.0908], ["Ge", 0.2501, 0.2471, 0.0892], ["Ge", 0.0073, 0.5019, 0.0918], ["Ge", 0.2463, 0.748, 0.0912], ["Ge", 0.4987, 0.0024, 0.0879], ["Ge", 0.7477, 0.2518, 0.0902], ["Ge", 0.5134, 0.4933, 0.091], ["Ge", 0.7358, 0.7605, 0.0911], ["Ge", 0.1426, 0.3899, 0.0493], ["Sn", 0.3657, 0.1183, 0.0338], ["Ge", 0.1183, 0.8639, 0.0465], ["Sn", 0.3915, 0.6298, 0.0471], ["Ge", 0.6335, 0.3741, 0.0423], ["Sn", 0.8807, 0.1275, 0.0437], ["Ge", 0.6254, 0.8884, 0.0429], ["Sn", 0.8718, 0.6328, 0.0478], ["Ge", 0.0079, 0.2864, 0.0074], ["Ge", 0.2473, 0.9424, 0.9937], ["Ge", 0.9664, 0.7782, 0.9967], ["Ge", 0.2823, 0.489, 0.0007], ["Ge", 0.488, 0.2824, 0.9956], ["Ge", 0.7595, 0.0036, 0.991], ["Ge", 0.4925, 0.7716, 0.9971], ["Ge", 0.7917, 0.4771, 0.9993], ["O", 0.9684, 0.102, 0.6172], ["O", 0.8463, 0.1057, 0.8662], ["O", 0.9938, 0.8464, 0.7246], ["P", 0.5054, 0.9359, 0.7038], ["Tb", 0.2648, 0.5452, 0.72], ["O", 0.6169, 0.3929, 0.8853], ["O", 0.9804, 0.6676, 0.6326], ["O", 0.0594, 0.389, 0.8095], ["O", 0.252, 0.6444, 0.6649], ["O", 0.1808, 0.9346, 0.5713], ["Tb", 0.7514, 0.4557, 0.8404], ["O", 0.8495, 0.2834, 0.7273], ["Tb", 0.6567, 0.2055, 0.7047], ["O", 0.4292, 0.884, 0.6676], ["Tb", 0.6719, 0.5603, 0.7381], ["O", 0.602, 0.6993, 0.776], ["P", 0.1424, 0.2382, 0.9234], ["O", 0.6061, 0.4033, 0.7933], ["O", 0.2709, 0.2296, 0.918], ["O", 0.8731, 0.8935, 0.9759], ["O", 0.5662, 0.8769, 0.8215], ["O", 0.8035, 0.1893, 0.5722], ["O", 0.0708, 0.1365, 0.9052], ["O", 0.0691, 0.9408, 0.6514], ["O", 0.5529, 0.25, 0.9488], ["Tb", 0.1168, 0.5707, 0.5249], ["O", 0.4322, 0.8996, 0.7417], ["O", 0.5052, 0.8854, 0.9061], ["Tb", 0.0409, 0.8862, 0.5334], ["O", 0.3298, 0.2459, 0.4834], ["O", 0.8058, 0.1058, 0.9518], ["O", 0.1478, 0.9228, 0.9536], ["O", 0.6171, 0.0627, 0.889], ["O", 0.3992, 0.0103, 0.6058], ["O", 0.2869, 0.1177, 0.5447], ["Tb", 0.1891, 0.7342, 0.932], ["O", 0.4801, 0.5871, 0.5601], ["P", 0.2258, 0.0732, 0.8173], ["O", 0.7804, 0.6835, 0.7096], ["O", 0.8325, 0.334, 0.4684], ["O", 0.7126, 0.6746, 0.506], ["O", 0.3022, 0.4584, 0.8772], ["O", 0.7638, 0.8239, 0.8045], ["O", 0.4446, 0.5059, 0.6867], ["O", 0.9153, 0.387, 0.9805], ["O", 0.7638, 0.1141, 0.7649], ["Tb", 0.904, 0.7316, 0.7625], ["O", 0.8891, 0.5418, 0.5772], ["P", 0.5192, 0.4041, 0.6711], ["O", 0.5137, 0.2261, 0.7639], ["O", 0.6692, 0.2009, 0.6438], ["O", 0.6222, 0.8829, 0.7042], ["Tb", 0.2076, 0.0734, 0.6173], ["P", 0.3274, 0.8102, 0.75], ["O", 0.1313, 0.5955, 0.8838], ["P", 0.4633, 0.9023, 0.6199], ["O", 0.7261, 0.8834, 0.9027], ["O", 0.1991, 0.2674, 0.6145], ["O", 0.069, 0.5877, 0.7281], ["Tb", 0.2463, 0.3698, 0.8117], ["Tb", 0.9735, 0.4371, 0.7556], ["O", 0.2265, 0.8496, 0.7236], ["P", 0.0813, 0.8639, 0.8404], ["O", 0.117, 0.9856, 0.8169], ["Tb", 0.6192, 0.2653, 0.5871], ["Tb", 0.717, 0.2317, 0.905], ["O", 0.6364, 0.6875, 0.8495], ["O", 0.8451, 0.2925, 0.8014], ["O", 0.091, 0.4253, 0.5746], ["Tb", 0.7215, 0.784, 0.6541], ["O", 0.2475, 0.5671, 0.8173], ["P", 0.5471, 0.2867, 0.8038], ["Tb", 0.8968, 0.3623, 0.5486], ["O", 0.5034, 0.0661, 0.7032], ["O", 0.3297, 0.6733, 0.8809], ["O", 0.8121, 0.7326, 0.5908], ["O", 0.0519, 0.7797, 0.8076], ["O", 0.4056, 0.8006, 0.5977], ["P", 0.3396, 0.2301, 0.5309], ["O", 0.4608, 0.2507, 0.5452], ["Tb", 0.4393, 0.344, 0.9011], ["P", 0.8606, 0.2059, 0.7654], ["O", 0.9436, 0.0742, 0.6913], ["O", 0.4406, 0.7379, 0.5061], ["O", 0.4928, 0.5236, 0.4901], ["Tb", 0.0944, 0.7417, 0.6799], ["O", 0.2088, 0.8342, 0.4955], ["O", 0.3885, 0.3936, 0.9753], ["O", 0.2509, 0.0854, 0.7716], ["Tb", 0.0945, 0.0108, 0.7286], ["O", 0.6408, 0.1532, 0.4649], ["O", 0.0966, 0.6462, 0.4628], ["Tb", 0.6782, 0.5909, 0.5686], ["O", 0.4704, 0.9963, 0.4954], ["P", 0.9139, 0.1168, 0.5716], ["O", 0.3235, 0.0282, 0.8426], ["P", 0.6151, 0.9513, 0.9146], ["Tb", 0.9389, 0.0021, 0.9174], ["Tb", 0.343, 0.1953, 0.7223], ["O", 0.0126, 0.7074, 0.5583], ["O", 0.0044, 0.7072, 0.9512], ["O", 0.6292, 0.2091, 0.8292], ["O", 0.2111, 0.5683, 0.9644], ["O", 0.1806, 0.1895, 0.8323], ["Tb", 0.4123, 0.6081, 0.6255], ["O", 0.5336, 0.4174, 0.6252], ["O", 0.8408, 0.5896, 0.8763], ["P", 0.9242, 0.6628, 0.5913], ["O", 0.2652, 0.3623, 0.7459], ["P", 0.2075, 0.3739, 0.5883], ["O", 0.2589, 0.3343, 0.5445], ["O", 0.5917, 0.9066, 0.6177], ["O", 0.8606, 0.3518, 0.8834], ["O", 0.2992, 0.5791, 0.5179], ["P", 0.6425, 0.7689, 0.8124], ["O", 0.3496, 0.8287, 0.977], ["O", 0.4642, 0.2883, 0.6817], ["O", 0.621, 0.9766, 0.9612], ["O", 0.1294, 0.1084, 0.4616], ["O", 0.7152, 0.4063, 0.5601], ["O", 0.1142, 0.2368, 0.9705], ["O", 0.9801, 0.1514, 0.7718], ["O", 0.3698, 0.6906, 0.7401], ["P", 0.2508, 0.576, 0.8637], ["O", 0.9693, 0.9234, 0.4738], ["O", 0.8283, 0.5395, 0.7767], ["O", 0.0884, 0.3451, 0.9031], ["O", 0.2853, 0.4672, 0.6043], ["O", 0.9983, 0.4479, 0.4979], ["O", 0.4356, 0.3068, 0.8298], ["P", 0.9501, 0.0044, 0.6526], ["O", 0.5743, 0.7051, 0.9602], ["O", 0.6055, 0.6524, 0.6291], ["Tb", 0.7142, 0.028, 0.8272], ["Tb", 0.96, 0.5032, 0.9149], ["O", 0.1838, 0.8393, 0.8684], ["O", 0.8505, 0.9283, 0.6429], ["Tb", 0.3864, 0.8492, 0.8539], ["O", 0.0031, 0.1925, 0.5508], ["O", 0.8997, 0.9967, 0.5556], ["Tb", 0.7092, 0.6857, 0.9122], ["O", 0.2214, 0.0985, 0.686], ["O", 0.7829, 0.5433, 0.952], ["O", 0.6345, 0.4074, 0.6954], ["Tb", 0.9862, 0.2422, 0.8479], ["P", 0.4264, 0.613, 0.5183], ["O", 0.976, 0.8929, 0.8657], ["Tb", 0.346, 0.9112, 0.5367], ["O", 0.3073, 0.8264, 0.7947]]}, "definitions": "The barrier for holes is the channel's valence edge less the insulator's, and that for electrons is the insulator's conduction edge less the channel's. By our own rule, the glass's valence edge passes over one filled level for every 20 anions, which in oxides usually puts it 0.2 to 0.7 eV under the highest, and with nitrogen can put it further. Its conduction edge passes over up to as many empty levels that are spread over fewer than ten atoms.", "notes_on_the_results": {"caveats": ["The channel has next to no gap in this calculation, and any that the real one has would lower the barrier for electrons."]}, "run_times": ["r²SCAN and HSE06 on the channel's crystal in our DFT code (8 atoms): 55 s on 16 vCPUs (Intel Xeon).", "melt, quench and vibrations of the glass with PET-MAD, 6 runs (104 atoms): 1,727 to 1,852 s each on 4 vCPUs (AMD EPYC).", "r²SCAN relaxation of the glass in our DFT code, 6 runs (104 atoms): 229 to 888 s each on 16 vCPUs (AMD EPYC, Intel Xeon).", "levels of the glass in our DFT code, once with HSE06 and twice with dielectric-dependent PBE0, 6 runs (104 atoms): 313 to 579 s each on 16 vCPUs (Intel Xeon).", "melt and quench of the insulator on the channel with PET-MAD, 10 runs (237 atoms): 518 to 1,222 s each on 16 vCPUs (AMD EPYC, Intel Xeon).", "r²SCAN relaxation of the stack in our DFT code, 10 runs (237 atoms): 330 to 985 s each on 16 vCPUs (AMD EPYC, Intel Xeon)."]}